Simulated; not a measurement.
{"material": "amorphous Si₀.₈Ga₀.₂O₁.₉ on 4H-SiC", "family": "amorphous insulators on GaN and silicon carbide", "design": {"channel": "4H-SiC", "host": "Si", "guest": "Ga", "share": 0.2, "nitrogen": 0}, "what": "band alignment of amorphous Si₀.₈Ga₀.₂O₁.₉ on 4H-SiC(0001)", "method": "The line-up is the mean of 10 stacks in r²SCAN, and the insulator's edges are the median of 6 vibrating cells in dielectric-dependent PBE0. All were quenched with the learned potential PET-MAD. The channel's edges are HSE06's, with spin–orbit coupling. The code is our DFT code, but for the channel's lattice and spin–orbit shift and the permittivity, which are VASP's. The interfaces are abrupt, with no interlayer. A stack has a gap if r²SCAN gives it over 0.3 eV at its one k-point. The others are averaged in, and the barriers are unsound if they are the majority. The optical permittivity is from r²SCAN in VASP.", "check_against_measurements": {"summary": "Barriers for holes were compared with 18 photoemission values from three groups, mostly of simple oxides on GaN. A change of insulator within one group's values was 0.63 eV off, against 1.03 eV for predicting no change, but among the metal oxides alone it was hardly better than predicting no change. Barriers for electrons failed the same check (1.6 eV off, no better than no change), and oxynitrides, the interface's own dipole and the other properties are unchecked.", "properties": {"barrier for holes": {"bar": "missed, with an error in a change of 0.63 eV, where 0.5 was allowed and predicting no change gives 1.03", "least_change_taken_as_resolved": "0.65 eV"}}, "failed": {"barrier for electrons": "an error in a change of 1.63 eV, against a bar of 0.50 and 1.60 for predicting no change"}}, "known_limit": "Against 12 measured cases on GaN and SiC, ten of this method's conduction edges were within about 0.8 eV, as often high as low. MgO's was about 3 eV too low, and that of an oxide of Al and Ti 1.5 eV too high. So a change in the barrier for electrons between insulators was no better than predicting none.", "caveats": ["By our own rule, a cell is partly crystallised if its cations' strongest Bragg peak is over half a perfect crystal's. Glassy ones have 0.15 to 0.4 of it, and some lie between.", "The hybrid's gaps of these glasses can miss those of real films by about 2 eV either way. Silica's is 9.9 eV against a measured 8.9 (Afanas'ev and Stesmans, 2000), and MgO's barriers on GaN are 2.3 eV for holes and 0.1 for electrons, against a measured 1.2 and 2.8 (Supardan and colleagues, 2019)."], "against_photoemission": "This very pair wasn't compared. In the check's SiO₂ on 4H-SiC, the insulator's conduction edge over the channel's valence edge is 0.13 eV above one group's measured value, and the barrier for holes is 0.88 eV above one group's measured value. This design may miss by another amount.", "percent_of_stacks_with_a_gap": 100.0, "channel_gap_ev": 3.137, "values": {"electron_barrier_ev": 2.032, "hole_barrier_ev": 3.051, "insulator_gap_ev": 8.22, "density_g_cm3": 2.54, "optical_permittivity": 2.227}, "standard_errors_of_sampling": {"electron_barrier_ev": 0.251, "hole_barrier_ev": 0.149, "insulator_gap_ev": 0.236, "density_g_cm3": 0.021, "optical_permittivity": 0.011}, "partly_crystallised_but_counted_with_the_rest": {"stacks": "0 of 10", "cells_of_the_glass": "0 of 6"}, "definitions": "The barrier for holes is the channel's valence edge less the insulator's, and that for electrons is the insulator's conduction edge less the channel's. By our own rule, the glass's valence edge passes over one filled level for every 20 anions, which in oxides usually puts it 0.2 to 0.7 eV under the highest, and with nitrogen can put it further. Its conduction edge passes over up to as many empty levels that are spread over fewer than ten atoms.", "run_times": ["r²SCAN and HSE06 on the channel's crystal in our DFT code (8 atoms): 8 s on 16 vCPUs (Intel Xeon).", "melt, quench and vibrations of the glass with PET-MAD, 6 runs (116 atoms): 928 to 2,333 s each on 4 vCPUs (AMD EPYC, Intel Xeon).", "r²SCAN relaxation of the glass in our DFT code, 6 runs (116 atoms): 116 to 770 s each on 16 vCPUs (AMD EPYC, Intel Xeon).", "levels of the glass in our DFT code, once with HSE06 and twice with dielectric-dependent PBE0, 6 runs (116 atoms): 387 to 1,150 s each on 16 vCPUs (AMD EPYC, Intel Xeon).", "melt and quench of the insulator on the channel with PET-MAD, 10 runs (296 atoms): 733 to 2,081 s each on 16 vCPUs (AMD EPYC, Intel Xeon).", "r²SCAN relaxation of the stack in our DFT code, 10 runs (392 atoms): 234 to 680 s each on 16 vCPUs (Intel Xeon)."]}